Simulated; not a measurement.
{"formula": "Hf5P6", "space_group": "C2/m", "property": "relaxed structure and formation energy", "method": {"name": "r²SCAN", "program": "dft", "known_error": "On compounds other than oxides and halides in our tests, it missed measured formation enthalpies by 0.06 eV per atom and volumes by 1.6% on average. Its competing phases and elements may have used any of our builds. Put on one zero, their energies agreed within 0.13 meV per atom in nine of ten, but about one magnetic run in fifty ended in another state."}, "notes": ["A learned potential took the relaxation's first steps, and DFT finished it. No distortion of lower symmetry was looked for, except any that an order of spins or orbitals brings, so the crystal may be unstable against one.", "The values with spin–orbit coupling rest on a further run, with no atom moved. All the others leave it out.", "The hull is built from a list of measured and predicted phases of these elements, in the same method. Most of those were relaxed by a learned potential and then loosely by DFT, which in a few left the potential's cell as it was.", "In our tests the cohesive energies of 22 transition metals missed by 0.4 eV per atom on average, and a compound carries its elements' errors in proportion.", "The states at the Fermi level are averaged over about 0.1 eV.", "A label such as Hf1 counts that element's sites, in the structure's order.", "The formation energy is relative to hcp Hf and black P (measured enthalpies usually start from red P or else from white P, which lies higher).", "Our list of phases has no other structure of this formula, so none was compared."], "values": {"formation_energy_eV_per_atom": -1.298, "energy_above_hull_meV_per_atom": 25, "cohesive_energy_eV_per_atom": 6.04, "band_gap_eV": 0.0, "states_at_fermi_level_per_eV_per_atom": 0.29, "unenhanced_sommerfeld_coefficient_mJ_per_K2_per_mol_of_atoms": 0.68, "density_g_per_cm3": 8.47, "volume_Å3_per_atom": 19.22, "magnetic_order": "none", "formation_energy_with_spin_orbit_eV_per_atom": -1.295, "band_gap_with_spin_orbit_eV": 0.0, "states_at_fermi_level_with_spin_orbit_per_eV_per_atom": 0.29, "dimensions_of_bonding": 3, "is_polar": false, "nearest_neighbours_Å": {"Hf–P": 2.59}, "neighbours": {"Hf1": "6 P (4 at 2.60 and 2 at 2.65 Å) [HfP₆ octahedron]", "Hf2": "6 P (2 at 2.59, 2 at 2.60 and 2 at 2.65 Å) [HfP₆ octahedron]", "Hf3": "6 P (4 at 2.60 and 2 at 2.61 Å) [HfP₆ octahedron]", "P1": "5 Hf (2 at 2.59, 2 at 2.60 and 1 at 2.65 Å)", "P2": "5 Hf (3 at 2.60, 1 at 2.61 and 1 at 2.65 Å)"}, "shortest_distances_of_other_pairs_Å": {"Hf–Hf": 3.65}, "lowest_mixture_of_other_formulas": [{"formula": "HfP", "space_group": "P6_3/mmc", "share_of_atoms": 0.727, "formation_energy_eV_per_atom": -1.437, "structure_is_from": "the Materials Project"}, {"formula": "HfP2", "space_group": "I4/mcm", "share_of_atoms": 0.273, "formation_energy_eV_per_atom": -1.018, "structure_is_from": "Alexandria"}], "energy_above_that_mixture_meV_per_atom": 25}, "structure": {"cell": {"a": 6.372, "b": 11.036, "c": 6.376, "beta": 109.47}, "sites": [["Hf", "2a", 0, 0, 0], ["Hf", "4g", 0, 0.3346, 0], ["Hf", "4h", 0, 0.1661, 0.5], ["P", "4i", 0.2543, 0, 0.7452], ["P", "8j", 0.2463, 0.3361, 0.7465]], "relaxed_in": "r²SCAN", "before_relaxation": {"source": "a calculated one from the Alexandria database", "space_group": "C2/m", "cell": {"a": 6.37, "b": 11.044, "c": 6.371, "beta": 109.51}, "sites": [["Hf", "2a", 0, 0, 0], ["Hf", "4g", 0, 0.3331, 0], ["Hf", "4h", 0, 0.1655, 0.5], ["P", "4i", 0.2575, 0, 0.7447], ["P", "8j", 0.2431, 0.338, 0.7439]]}}, "notes_on_the_results": {"notes": ["Through their 6 P, Hf1 and Hf2 each share edges with 10 Hf, and corners with 4 Hf (Hf–P–Hf 178 to 179°). Through its 6 P, Hf3 shares edges with 9 Hf, and corners with 6 Hf (Hf–P–Hf 178 to 179°).", "The relaxed crystal is itself among the listed phases, one from Alexandria.", "No lower state came from starting with parallel spins."]}, "run_times": {"relaxation_and_ground_state": ["The learned potential PET-MAD, first guess at the structure, which DFT may not use (11 atoms): 14 s on 4 vCPUs (AMD EPYC).", "r²SCAN single point, 2 runs (11 atoms): 16 s (180 k-points, light settings) and 22 s (60 k-points, spin-polarised) on 4 vCPUs (AMD EPYC).", "r²SCAN single point, 3 runs (11 atoms): from 8 s (180 k-points, spin-polarised, light settings) to 15 s (8×8×8 k-mesh) on 16 vCPUs (AMD EPYC), summing to 35 s.", "r²SCAN relaxation, 2 runs (11 atoms): 15 s (192 k-points, 5 steps) and 25 s (8×8×8 k-mesh, 4 steps) on 16 vCPUs (AMD EPYC).", "r²SCAN single point with band energies (11 atoms, 6×6×6 k-mesh, bands at 306 k-points): 18 s on 16 vCPUs (AMD EPYC).", "r²SCAN single point with density of states (11 atoms, 100 k-points, 800-point k-mesh for the density of states): 17 s on 16 vCPUs (AMD EPYC).", "r²SCAN+SOC single point with density of states (11 atoms, 100 k-points, 800-point k-mesh for the density of states): 43 s on 16 vCPUs (AMD EPYC).", "Together these used 44 vCPU-minutes."]}}